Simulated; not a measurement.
{"formula": "BaFe2(PO4)2", "space_group": "P1", "property": "magnetic ordering temperature, exchange couplings and magnons", "method": {"name": "r²SCAN+U (U = 2.5 eV on Fe) fit to collinear orders' energies, with a classical Monte Carlo", "program": "The DFT code and UppASD 6.0.2", "known_error": "On oxides and fluorides with a U it was mostly too low, and came within a quarter of the measured ordering temperature for 7 of 9 in our first test but only 1 of 11 in a second, where it gave 0.1 to 2 times the measured one, and it was far too high for a ferromagnetic iodide."}, "notes": ["The couplings are from the energies of collinear orders, with the relaxed crystal held. 23 runs were made, in cells of up to 52 atoms. The k-meshes have 18 to 36 points.", "The Curie–Weiss temperature is much rougher than an ordering temperature, and can have the wrong sign where couplings compete.", "A coupling's neighbours are the number of such pairs that an atom of its first site has, on average.", "With the same couplings, quantum spins S would have mean-field and Curie–Weiss temperatures (S + 1)/S times as large as these classical ones.", "With a U the couplings and magnons may still be too strong. Classical spins order too low, which can hide that in the temperature.", "An element's sites are numbered as they come in the structure.", "The remaining notes are on the crystal's structure and ground state.", "In our tests on oxides, the gap in r²SCAN with a U missed measured ones by 0.5 eV on average, and was about as often too wide as too narrow.", "r²SCAN+U can choose the wrong magnetic order, or give one to a crystal that really has none.", "With a U, an order of the d orbitals can distort a crystal far more than it really does."], "caution": "Some of these results are doubtful; see the notes after them.", "structure": {"cell": {"a": 4.882, "b": 4.887, "c": 8.27, "alpha": 73.25, "beta": 73.7, "gamma": 60.16}, "sites": [["Ba", "1a", 0, 0, 0], ["Fe", "1a", 0.1736, 0.1595, 0.4894], ["Fe", "1a", 0.8272, 0.8335, 0.5102], ["P", "1a", 0.4178, 0.4208, 0.7272], ["P", "1a", 0.5768, 0.5699, 0.2721], ["O", "1a", 0.1421, 0.4267, 0.6648], ["O", "1a", 0.2464, 0.8391, 0.335], ["O", "1a", 0.3631, 0.3589, 0.9209], ["O", "1a", 0.4231, 0.7505, 0.6581], ["O", "1a", 0.5653, 0.2433, 0.3321], ["O", "1a", 0.6503, 0.6386, 0.0785], ["O", "1a", 0.7421, 0.147, 0.6606], ["O", "1a", 0.8448, 0.5562, 0.3472]], "relaxed_in": "r²SCAN+U (U = 2.5 eV on Fe)", "starting_structure": "a calculated one from the Materials Project"}, "values": {"neel_temperature_K": 54, "mean_field_temperature_K": 142, "curie_weiss_temperature_K": 70, "model_keeps_the_order": true, "magnon_bandwidth_meV": 33, "fastest_magnon_speed_km_per_s": 3.8, "mean_spins_with_what_they_induce_μB": {"Fe1": 4.0, "Fe2": 4.0}, "chief_couplings": [{"pair": "Fe1–Fe2", "distance_Å": 2.8, "neighbours": 2, "spins": "parallel", "J_meV": 14.4}, {"pair": "Fe1–Fe2", "distance_Å": 2.89, "neighbours": 1, "spins": "opposed", "J_meV": -2.3}, {"pair": "Fe1–Fe2", "distance_Å": 5.59, "neighbours": 1, "spins": "opposed", "J_meV": -2.2}, {"pair": "Fe1–Fe2", "distance_Å": 5.67, "neighbours": 1, "spins": "opposed", "J_meV": -2.4}, {"pair": "Fe1–Fe2", "distance_Å": 7.41, "neighbours": 1, "spins": "opposed", "J_meV": -0.9}, {"pair": "Fe1–Fe1", "distance_Å": 4.89, "neighbours": 2, "spins": "opposed", "J_meV": -1.6}, {"pair": "Fe1–Fe1", "distance_Å": 4.89, "neighbours": 4, "spins": "half opposed", "J_meV": -0.1}, {"pair": "Fe2–Fe2", "distance_Å": 4.89, "neighbours": 4, "spins": "half opposed", "J_meV": -1.1}, {"pair": "Fe2–Fe2", "distance_Å": 4.89, "neighbours": 2, "spins": "opposed", "J_meV": 0.9}]}, "ground_state": {"method": "r²SCAN+U", "program": "dft", "energy_above_hull_meV_per_atom": 0, "magnetic_order": "antiferromagnetic"}, "notes_on_the_results": {"notes": ["They are fitted to E = −Σ J e·e over pairs of unit vectors, so a positive J favours parallel spins. There are 13 couplings, out to 8.0 Å, which take in those of longer bonds. Of the couplings, 1 is too small to tell from none, and taken as none. The fit has no separate term for 4 bonds within that reach. The fit misses the energies by 0.05 meV per spin, where those energies span 36 meV per spin.", "All of one atom's couplings add up to: Fe1 +38.9, Fe2 +34.3 meV. In such a sum each counts as positive where it favours this order. In the model, parallel spins lie 9.2 meV per spin above this order, with the structure held.", "In the model this order is stable against every small turn, so no spiral, canting or other order lies lower.", "Its layers or chains are hardly coupled, or their couplings cancel, and a lone layer or chain of such spins never quite orders. So the Monte Carlo's figure is only an estimate: the temperature at which the order spreads across the finite sample that was simulated, or across one of its layers. Whether and where the real crystal orders would depend on its anisotropy and on quantum fluctuations, which are left out.", "The magnons are from linear spin-wave theory without anisotropy. The long waves' speed in the slowest direction couldn't be settled.", "The remaining notes are on the crystal's structure and ground state.", "The crystal's relaxation began in space group R-3 with 13 atoms in the primitive cell, and didn't keep that symmetry."]}, "run_times": {"this_property": ["r²SCAN+U single point, 23 runs (spin-polarised): from 26 s (26 atoms, 36 k-points) to 4.3 min (52 atoms, 20 k-points) on 16 vCPUs, summing to 54 min.", "UppASD, classical Heisenberg Monte Carlo temperature scan with the model's ground state and spin waves (4 spins and 24 couplings per cell, supercells of some thousands of spins): 25 s on 16 vCPUs (Intel Xeon).", "Together these used 15 vCPU-hours."]}}